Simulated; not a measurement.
{"formula": "RbMoF4", "space_group": "P2_1/c", "property": "refractive index and optical absorption", "method": {"name": "r²SCAN+U by independent particles, moved to HSE06's gap, without excitons, local fields, phonons or spin–orbit coupling", "program": "dft", "known_error": "We have no test on magnets, and in our tests on 54 other crystals with direct gaps over 1.2 eV, it missed the refractive index measured below the gap by 3% on average."}, "notes": ["In a magnet one shift for all transitions is crude, and those within an ion's own shell, which colour many such crystals, are missing.", "The onsets share the error of HSE06's gap. In our one test on a magnet of a 4d or 5d metal HSE06's gap was about 2 eV wider than the measured one, and in 44 magnetic insulators of 3d metals it missed by 0.7 eV on average.", "Coordinates of k are in the reciprocal axes of the conventional cell.", "The remaining notes are on the crystal's structure and ground state.", "The gap in r²SCAN+U may be too narrow, but a U on Mo or W can also open a gap in a crystal that is really a metal.", "r²SCAN+U can choose the wrong magnetic order, or give one to a crystal that really has none."], "values": {"refractive_index_at_long_wavelengths": 1.57, "electronic_permittivity": 2.46, "refractive_index_at_589_nm": 1.59, "refractive_index_at_589_nm_by_polarisation": {"nearly perpendicular to the ab plane": 1.57, "along b": 1.58, "at 3° from a": 1.6}, "birefringence_at_long_wavelengths": 0.034, "birefringence_at_589_nm": 0.034, "abbe_number": 51, "onset_of_direct_absorption_at_1_per_μm_eV": 4.74, "onset_above_band_gap_eV": 1.07, "onset_of_direct_absorption_at_10_per_μm_eV": 7.54, "direct_absorption_at_589_nm_per_μm": 0, "efficiency_of_an_ideal_solar_cell_0.5_μm_thick_by_direct_absorption_percent": 0.0}, "structure": {"cell": {"a": 6.652, "b": 5.683, "c": 5.264, "beta": 87.56}, "sites": [["Rb", "2a", 0, 0, 0], ["Mo", "2d", 0.5, 0, 0.5], ["F", "4e", 0.2035, 0.077, 0.4802], ["F", "4e", 0.4244, 0.6779, 0.3368]], "relaxed_in": "r²SCAN+U (U = 2.7 eV on Mo)", "starting_structure": "a calculated one from the Alexandria database"}, "ground_state": {"method": "r²SCAN+U", "program": "dft", "energy_above_hull_meV_per_atom": 1, "magnetic_order": "antiferromagnetic"}, "notes_on_the_results": {"notes": ["Every transition is moved down by 0.25 eV, which makes the least direct gap 3.71 eV, as in HSE06. The band gap in HSE06 is 3.66 eV, and without phonons nothing is absorbed between the two.", "The transition across r²SCAN+U's least direct gap, at the zone-boundary point k = (0.5, 0, 0), is forbidden or nearly so: its Kane energy 2|p|²/m is under 0.01 eV. No transition at that point up to 3.0 eV higher has a mean Kane energy of 1 eV.", "Direct absorption that is under 1 per μm, but can still matter in a thick piece, begins at the least direct gap of 3.71 eV.", "Some polarisation reaches 1 per μm at 4.45 eV, and at 6.95 eV all of them do, a spread of 2.50 eV. The first polarisation lies along b and the last nearly perpendicular to the bc plane, 90° apart. In between, the strongest absorption falls back to 0.71 per μm, at 4.64 eV.", "Up to 11 eV, the mean ε₂, smoothed by 0.1 eV, has peaks of 0.27 at 5.4 eV, 1.8 at 7.9 eV and 3.3 at 9.5 eV."]}, "run_times": {"this_property": ["HSE06 single point with band energies (12 atoms, 36 k-points, bands at 6 k-points, spin-polarised): 31 s on 16 vCPUs (Intel Xeon).", "PBEsol+U single point (12 atoms, 12 k-points, spin-polarised): 5 s on 4 vCPUs (Intel Xeon).", "HSE06 single point (12 atoms, 36 k-points, spin-polarised): 16 s on 16 vCPUs (Intel Xeon).", "r²SCAN+U single point with independent-particle optics (12 atoms, 200 k-points, 100-point k-mesh for the optics, 102 bands, k·p interpolation between the k-points, spin-polarised): 57 s on 16 vCPUs (Intel Xeon).", "r²SCAN+U single point with independent-particle optics (12 atoms, 200 k-points, 1 k-point for the optics, 33 empty bands, spin-polarised): 48 s on 16 vCPUs (Intel Xeon).", "Together these used 41 vCPU-minutes."]}}